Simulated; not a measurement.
{"formula": "MnSeO4", "space_group": "Pnma", "property": "effective masses", "method": {"name": "r²SCAN+U without spin–orbit coupling or phonons, as the bare bands' conductivity masses, averaged over each edge's carriers at 300 K", "program": "The DFT code and BoltzTraP2 26.3.1"}, "notes": ["A carrier's mass is the harmonic mean over directions.", "The distance to the next band is the least at one k-point, among the states within 0.1 eV of the edge.", "The moments are held in their order, which a real crystal may have lost at 300 K. Another order, even of nearly the same energy, can halve or double a heavy mass.", "These masses can depend strongly on the U, and with the same U two codes differed by a quarter in one of our tests. Real carriers in such a crystal may hop as small polarons, which are left out.", "Coordinates of k are in the reciprocal axes of the conventional cell.", "The remaining notes are on the crystal's structure and ground state.", "In our tests on oxides of divalent Mn or Ni, the gap in r²SCAN with a U was mostly too narrow, by up to 1.8 eV.", "r²SCAN+U can choose the wrong magnetic order, or give one to a crystal that really has none."], "caution": "Some of these results are doubtful; see the notes after them.", "values": {"electron_mass_mₑ": 0.52, "electron_masses_by_direction_mₑ": {"along a": 0.44, "along c": 0.52, "along b": 0.61}, "electron_density_of_states_mass_mₑ": 0.51, "effective_density_of_conduction_states_at_300_K_per_cm3": 9.2e+18, "conduction_bottom_at": "Γ", "distance_to_the_next_conduction_band_of_its_spin_eV": 1.35, "hole_mass_mₑ": 5.7, "hole_masses_by_direction_mₑ": {"along a": 3.9, "along c": 7.3, "along b": 7.8}, "hole_density_of_states_mass_mₑ": 4.0, "effective_density_of_valence_states_at_300_K_per_cm3": 2e+20, "valence_top_at": "zone-boundary point k = (0, 0.5, 0)", "distance_to_the_next_valence_band_of_its_spin_eV": 0.05}, "structure": {"cell": {"a": 9.292, "b": 7.007, "c": 4.998}, "sites": [["Mn", "4a", 0, 0, 0], ["Se", "4c", 0.181, 0.25, 0.4815], ["O", "4c", 0.1236, 0.25, 0.7954], ["O", "4c", 0.3603, 0.25, 0.4575], ["O", "8d", 0.1263, 0.0541, 0.3363]], "relaxed_in": "r²SCAN+U (U = 1.7 eV on Mn)", "starting_structure": "a measured one from the Crystallography Open Database"}, "ground_state": {"method": "r²SCAN+U", "program": "dft", "energy_above_hull_meV_per_atom": 61, "magnetic_order": "antiferromagnetic"}, "notes_on_the_results": {"on_the_method": {"known_error": "We have no test on magnets or on bands as narrow as its holes', whose masses depend strongly on the functional and the U, and whose real carriers often hop as small polarons."}}, "run_times": {"this_property": ["r²SCAN+U single point with band energies, 5 runs (24 atoms, 120 k-points, spin-polarised): from 22 s (bands at 52 k-points) to 90 s (bands at 217 k-points) on 16 vCPUs (AMD EPYC), summing to 4.5 min.", "BoltzTraP2, band interpolation and Boltzmann transport (24 atoms, 6 bands, 410 irreducible k-points): 5 s on 4 vCPUs (AMD EPYC).", "Together these used 73 vCPU-minutes."]}}